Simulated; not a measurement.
{"formula": "Rb2Co3AcF12", "space_group": "R-3", "property": "a calculation that gave no result", "of": {"calculation": "a sum over the Fermi surface"}, "method": {"name": "a sum over the Fermi surface, for the crystal as relaxed in r²SCAN+U (U = 2.3 eV on Co)", "program": "dft"}, "notes": ["The remaining notes are on the crystal's structure and ground state.", "r²SCAN+U can choose the wrong magnetic order, or give one to a crystal that really has none.", "With a U, an order of the d orbitals can distort a crystal far more than it really does."], "caution": "The crystal's structure or ground state is in some doubt; see the notes after the results.", "structure": {"cell": {"a": 7.578, "c": 16.781}, "sites": [["Rb", "6c", 0, 0, 0.3921], ["Co", "9d", 0.5, 0, 0.5], ["Ac", "3a", 0, 0, 0], ["F", "18f", 0.0317, 0.5122, 0.3845], ["F", "18f", 0.0879, 0.5456, 0.8088]], "relaxed_in": "r²SCAN+U (U = 2.3 eV on Co)", "starting_structure": "a calculated one from the Alexandria database"}, "ground_state": {"method": "r²SCAN+U", "program": "dft", "energy_above_hull_meV_per_atom": 54, "magnetic_order": "ferromagnetic", "kind_of_order_is_decided_in_this_method": false}, "notes_on_the_results": {"notes": ["The sums over the Fermi surface didn't settle. Its pockets are too small for the densest k-meshes that were used.", "The remaining notes are on the crystal's structure and ground state.", "The crystal's structure is within 0.1 Å of space group R-3m.", "The crystal's relaxation began in space group R-3m with 18 atoms in the primitive cell, and didn't keep that symmetry.", "The magnetic order is undecided, since the lowest states are too close to rank with confidence.", "The ground state's Fermi level lies about 0.2 eV above a gap of about 0.7 eV, with 2 electrons between them for every 18 atoms, and about 0.2 eV below a gap of about 2.6 eV, with 1 hole between them for every 18 atoms.", "The crystal comes out as a metal with its U, which suits insulators: a U favours moments, and an order of charges or orbitals that would open a gap can be missed."]}, "run_times": {"this_calculation": ["r²SCAN+U single point with band energies, 32 runs (18 atoms, 400 k-points, spin-polarised): from 1.8 min to 4.9 min (both of those: bands at 445 k-points) on 16 vCPUs, summing to 1.7 h.", "BoltzTraP2, band interpolation and Boltzmann transport, 5 runs (18 atoms, 3 bands): from 2 s (134 irreducible k-points) to 45 s (2,940 irreducible k-points) on 4 vCPUs, summing to 59 s.", "BoltzTraP2, band interpolation and Boltzmann transport (18 atoms, 3 bands, 8,455 irreducible k-points): 3.3 min on 32 vCPUs (Intel Xeon).", "Together these used 29 vCPU-hours."]}}